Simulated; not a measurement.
{"formula": "PdAg", "space_group": "R-3m", "property": "optical response and colour of a metal", "method": {"name": "r²SCAN", "program": "dft", "known_error": "In our tests on 21 metals, its reflectance near 633 nm missed the measured one by 4 percentage points in the median, but by 19 to 28 in copper, TiN and AuAl₂, and in an earlier test by 38 in VN."}, "notes": ["The spectrum is that of independent particles, without local fields or spin–orbit coupling. The free electrons' damping isn't calculated, but taken as 0.1 eV. The transitions between bands are smeared by 0.1 eV, and their lifetimes, which would smooth peaks and dips, are left out.", "A reflectance is a flat surface's at normal incidence, and the colour is that of its mirror reflection in daylight. They and ε are means over polarisations. The film is free-standing and has that mean ε, and the sunlight is AM1.5G. The sphere is far smaller than the wavelength, and a value for a range is a mean over photon energy.", "r²SCAN puts the filled d bands of Ag too high, so any transitions from them begin too low, in a true metal by some tenths of an eV.", "The lowest plasmon is taken as the first energy at which ε₁ rises through zero with an ε₂ under 2, or under 5 if that zero is sharp."], "values": {"unscreened_plasma_energy_of_free_electrons_eV": 6.45, "least_unscreened_plasma_energy_over_polarisations_eV": 6.08, "polarisation_of_plasmon_and_onset": "none, as they are those of the mean ε", "lowest_plasmon_eV": null, "interband_onset_eV": null, "reflectance_percent": {"450 nm": 55, "550 nm": 56, "633 nm": 59, "650 nm": 60}, "permittivity_at_633_nm": {"ε1": -6.8, "ε2": 15}, "interband_ε2": {"0.5 eV": 21, "0.75 eV": 21, "1 eV": 23, "1.25 eV": 20, "1.5 eV": 18, "2 eV": 14, "3 eV": 9.9, "5 eV": 4.5}, "plasmonic_quality_−ε1/ε2_at_633_nm": 0.45, "colour_CIELAB": {"L*": 80, "a*": 2, "b*": 2, "C*": 2}, "sunlight_absorbed_by_an_opaque_piece_percent": 34, "daylight_through_a_10_nm_film_percent": 30, "width_of_hyperbolic_range_eV": 0.0, "absorption_of_a_small_sphere_in_water_um2_per_um3": {"400 to 700 nm": 21, "700 to 1350 nm": 5.6}, "mean_interband_ε2_from_800_to_2500_nm": 21}, "structure": {"cell": {"a": 2.825, "c": 13.851}, "sites": [["Pd", "3a", 0, 0, 0], ["Ag", "3b", 0, 0, 0.5]], "relaxed_in": "r²SCAN", "starting_structure": "a calculated one from the Materials Project"}, "ground_state": {"method": "r²SCAN", "program": "dft", "energy_above_hull_meV_per_atom": 0, "magnetic_order": "none"}, "notes_on_the_results": {"notes": ["The free electrons' plasma energy is 6.45 eV (6.6 across c and 6.1 along c). The mean ε₁ first rises through zero at 6.92 eV, but with an ε₂ of 2.4 that is too damped to count as a plasmon. With such a loss a zero counts only if its width is under a fifth of its energy, and this one's width is 5.37 eV. The mean ε has no plasmon up to 24 eV.", "The mean ε₂ of the transitions between bands is already over 1 at 0.3 eV, the lowest energy that is looked at, so no onset is given.", "At 633 nm, depending on the polarisation, it reflects 57% across c and 64% along c, a contrast of 7 points.", "The absorption of a small sphere of it in water has no strong, clear peak between 0.5 and 5 eV, but rises to 104 μm² per μm³ by 5 eV. The sphere's plasmon needs ε₁ near −3.5 and a small ε₂."]}, "run_times": {"this_property": ["r²SCAN single point with independent-particle optics (2 atoms, 2,048 k-points, 16 empty bands): 8.9 min on 4 vCPUs (AMD EPYC)."]}}